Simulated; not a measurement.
{"material": "amorphous Ti₀.₇Ta₀.₃O₂.₁₅ on GaN", "family": "amorphous insulators on GaN and silicon carbide", "design": {"channel": "GaN", "host": "Ti", "guest": "Ta", "share": 0.3, "nitrogen": 0}, "what": "one periodic stack of amorphous Ti₀.₇Ta₀.₃O₂.₁₅ and GaN(0001), with two interfaces", "formula": "Ga120Ta10Ti24H18N120O82", "method": "Quenched from the melt with the learned potential PET-MAD, and partly relaxed in r²SCAN with the channel's inner planes held. The barriers use this stack's line-up, HSE06 edges for the channel, and dielectric-dependent PBE0 edges for the vibrating glass. The channel is two mirrored halves, whose backs are capped with hydrogen and face each other across a gap.", "check_against_measurements": {"summary": "Barriers for holes were compared with 18 photoemission values from three groups, mostly of simple oxides on GaN. A change of insulator within one group's values was 0.63 eV off, against 1.03 eV for predicting no change, but among the metal oxides alone it was hardly better than predicting no change. Barriers for electrons failed the same check (1.6 eV off, no better than no change), and oxynitrides, the interface's own dipole and the other properties are unchecked.", "properties": {"barrier for holes": {"bar": "missed, with an error in a change of 0.63 eV, where 0.5 was allowed and predicting no change gives 1.03", "least_change_taken_as_resolved": "0.65 eV"}}, "failed": {"barrier for electrons": "an error in a change of 1.63 eV, against a bar of 0.50 and 1.60 for predicting no change"}}, "known_limit": "Against 12 measured cases on GaN and SiC, ten of this method's conduction edges were within about 0.8 eV, as often high as low. MgO's was about 3 eV too low, and that of an oxide of Al and Ti 1.5 eV too high. So a change in the barrier for electrons between insulators was no better than predicting none.", "caveats": ["By our own rule, a cell is partly crystallised if its cations' strongest Bragg peak is over half a perfect crystal's. Glassy ones have 0.15 to 0.4 of it, and some lie between.", "The hybrid's gaps of these glasses can miss those of real films by about 2 eV either way. Silica's is 9.9 eV against a measured 8.9 (Afanas'ev and Stesmans, 2000), and MgO's barriers on GaN are 2.3 eV for holes and 0.1 for electrons, against a measured 1.2 and 2.8 (Supardan and colleagues, 2019)."], "against_photoemission": "This very pair wasn't compared. In the check's TiO₂ on GaN, the insulator's conduction edge over the channel's valence edge is 0.53 eV above one group's measured value, and the barrier for holes is 0.34 eV above one group's measured value. This design may miss by another amount.", "quench_ps": 14.1, "partly_crystallised": false, "strongest_bragg_peak_of_the_cations": 0.334, "barriers_ev": {"electrons": 0.564, "holes": 1.158}, "r2scan_gap_at_one_k_point_ev": 2.315, "largest_force_left_ev_angstrom": 0.109, "structure_from_learned_potential": {"lattice_angstrom": [[9.567, 5.524, 0.0], [-9.567, 5.524, 0.0], [0.0, 0.0, 46.652]], "sites_fractional": [["Ga", 0.9945, 0.4979, 0.6021], ["Ga", 0.1655, 0.8352, 0.6032], ["Ga", 0.9944, 0.0017, 0.6035], ["Ga", 0.1652, 0.3352, 0.6009], ["Ga", 0.3283, 0.6658, 0.6037], ["Ga", 0.3293, 0.1677, 0.6004], ["Ga", 0.5001, 0.5017, 0.6008], ["Ga", 0.6544, 0.8297, 0.5997], ["Ga", 0.4966, 0.0007, 0.5991], ["Ga", 0.6645, 0.3329, 0.5989], ["Ga", 0.8251, 0.6744, 0.6039], ["Ga", 0.827, 0.1621, 0.5975], ["N", 0.1604, 0.6657, 0.5891], ["N", 0.328, 0.0008, 0.5877], ["N", 0.1612, 0.166, 0.5879], ["N", 0.3323, 0.5011, 0.5885], ["N", 0.4881, 0.8299, 0.5862], ["N", 0.4978, 0.3337, 0.5868], ["N", 0.661, 0.667, 0.5864], ["N", 0.8274, 0.9939, 0.5873], ["N", 0.6627, 0.1676, 0.5853], ["N", 0.8303, 0.5066, 0.589], ["N", 0.9985, 0.8364, 0.5899], ["N", 0.9973, 0.333, 0.5873], ["Ga", 0.1664, 0.667, 0.5467], ["Ga", 0.3322, 0.9997, 0.5458], ["Ga", 0.1655, 0.1662, 0.546], ["Ga", 0.3337, 0.5009, 0.5463], ["Ga", 0.498, 0.8321, 0.5453], ["Ga", 0.4996, 0.3335, 0.5453], ["Ga", 0.6664, 0.6664, 0.5454], ["Ga", 0.833, 0.9983, 0.5456], ["Ga", 0.6657, 0.1666, 0.5444], ["Ga", 0.8336, 0.5021, 0.5464], ["Ga", 1.0, 0.8338, 0.5471], ["Ga", 0.0004, 0.3341, 0.5455], ["N", 0.0, 0.5, 0.532], ["N", 0.1667, 0.8333, 0.532], ["N", 0.0, 0.0, 0.532], ["N", 0.1667, 0.3333, 0.532], ["N", 0.3333, 0.6667, 0.532], ["N", 0.3333, 0.1667, 0.532], ["N", 0.5, 0.5, 0.532], ["N", 0.6667, 0.8333, 0.532], ["N", 0.5, 0.0, 0.532], ["N", 0.6667, 0.3333, 0.532], ["N", 0.8333, 0.6667, 0.532], ["N", 0.8333, 0.1667, 0.532], ["Ga", 0.0, 0.5, 0.4901], ["Ga", 0.1667, 0.8333, 0.4901], ["Ga", 0.0, 0.0, 0.4901], ["Ga", 0.1667, 0.3333, 0.4901], ["Ga", 0.3333, 0.6667, 0.4901], ["Ga", 0.3333, 0.1667, 0.4901], ["Ga", 0.5, 0.5, 0.4901], ["Ga", 0.6667, 0.8333, 0.4901], ["Ga", 0.5, 0.0, 0.4901], ["Ga", 0.6667, 0.3333, 0.4901], ["Ga", 0.8333, 0.6667, 0.4901], ["Ga", 0.8333, 0.1667, 0.4901], ["N", 0.1667, 0.6667, 0.4764], ["N", 0.3333, 1.0, 0.4764], ["N", 0.1667, 0.1667, 0.4764], ["N", 0.3333, 0.5, 0.4764], ["N", 0.5, 0.8333, 0.4764], ["N", 0.5, 0.3333, 0.4764], ["N", 0.6667, 0.6667, 0.4764], ["N", 0.8333, 1.0, 0.4764], ["N", 0.6667, 0.1667, 0.4764], ["N", 0.8333, 0.5, 0.4764], ["N", 0.0, 0.8333, 0.4764], ["N", 1.0, 0.3333, 0.4764], ["Ga", 0.1667, 0.6667, 0.4344], ["Ga", 0.3333, 1.0, 0.4344], ["Ga", 0.1667, 0.1667, 0.4344], ["Ga", 0.3333, 0.5, 0.4344], ["Ga", 0.5, 0.8333, 0.4344], ["Ga", 0.5, 0.3333, 0.4344], ["Ga", 0.6667, 0.6667, 0.4344], ["Ga", 0.8333, 1.0, 0.4344], ["Ga", 0.6667, 0.1667, 0.4344], ["Ga", 0.8333, 0.5, 0.4344], ["Ga", 0.0, 0.8333, 0.4344], ["Ga", 1.0, 0.3333, 0.4344], ["N", 0.0, 0.5, 0.4207], ["N", 0.1667, 0.8333, 0.4207], ["N", 0.0, 0.0, 0.4207], ["N", 0.1667, 0.3333, 0.4207], ["N", 0.3333, 0.6667, 0.4207], ["N", 0.3333, 0.1667, 0.4207], ["N", 0.5, 0.5, 0.4207], ["N", 0.6667, 0.8333, 0.4207], ["N", 0.5, 0.0, 0.4207], ["N", 0.6667, 0.3333, 0.4207], ["N", 0.8333, 0.6667, 0.4207], ["N", 0.8333, 0.1667, 0.4207], ["Ga", 0.0, 0.5, 0.3787], ["Ga", 0.1667, 0.8333, 0.3787], ["Ga", 0.0, 0.0, 0.3787], ["Ga", 0.1667, 0.3333, 0.3787], ["Ga", 0.3333, 0.6667, 0.3787], ["Ga", 0.3333, 0.1667, 0.3787], ["Ga", 0.5, 0.5, 0.3787], ["Ga", 0.6667, 0.8333, 0.3787], ["Ga", 0.5, 0.0, 0.3787], ["Ga", 0.6667, 0.3333, 0.3787], ["Ga", 0.8333, 0.6667, 0.3787], ["Ga", 0.8333, 0.1667, 0.3787], ["N", 0.1667, 0.6667, 0.365], ["N", 0.3333, 1.0, 0.365], ["N", 0.1667, 0.1667, 0.365], ["N", 0.3333, 0.5, 0.365], ["N", 0.5, 0.8333, 0.365], ["N", 0.5, 0.3333, 0.365], ["N", 0.6667, 0.6667, 0.365], ["N", 0.8333, 1.0, 0.365], ["N", 0.6667, 0.1667, 0.365], ["N", 0.8333, 0.5, 0.365], ["N", 0.0, 0.8333, 0.365], ["N", 1.0, 0.3333, 0.365], ["H", 0.3333, 1.0, 0.3432], ["H", 0.1667, 0.1667, 0.3432], ["H", 0.3333, 0.5, 0.3432], ["H", 0.5, 0.8333, 0.3432], ["H", 0.6667, 0.6667, 0.3432], ["H", 0.6667, 0.1667, 0.3432], ["H", 0.8333, 0.5, 0.3432], ["H", 0.0, 0.8333, 0.3432], ["H", 1.0, 0.3333, 0.3432], ["Ga", 0.0001, 0.5104, 0.9985], ["Ga", 0.1683, 0.838, 0.9977], ["Ga", 0.9981, 0.0064, 0.9999], ["Ga", 0.1685, 0.3393, 0.0008], ["Ga", 0.335, 0.6726, 0.0014], ["Ga", 0.3325, 0.1689, 0.0002], ["Ga", 0.4999, 0.5077, 0.9996], ["Ga", 0.6654, 0.839, 0.0016], ["Ga", 0.4994, 0.0044, 0.0017], ["Ga", 0.6677, 0.3384, 0.0009], ["Ga", 0.8317, 0.6717, 0.0018], ["Ga", 0.8306, 0.1691, 0.0002], ["N", 0.1672, 0.6722, 0.0134], ["N", 0.3311, 0.0017, 0.0143], ["N", 0.1666, 0.1712, 0.0136], ["N", 0.3343, 0.5057, 0.0149], ["N", 0.4994, 0.8382, 0.0151], ["N", 0.4996, 0.3391, 0.0127], ["N", 0.6652, 0.6718, 0.0147], ["N", 0.8322, 0.0045, 0.0149], ["N", 0.6656, 0.1715, 0.0146], ["N", 0.8335, 0.505, 0.0145], ["N", 0.0021, 0.8394, 0.0124], ["N", 0.9988, 0.3401, 0.0121], ["Ga", 0.1666, 0.6675, 0.0552], ["Ga", 0.3326, 0.9995, 0.0556], ["Ga", 0.1667, 0.1672, 0.0554], ["Ga", 0.334, 0.5009, 0.056], ["Ga", 0.4999, 0.8337, 0.0562], ["Ga", 0.5, 0.3343, 0.0551], ["Ga", 0.6661, 0.667, 0.056], ["Ga", 0.8333, 0.0005, 0.056], ["Ga", 0.6667, 0.1671, 0.0559], ["Ga", 0.8338, 0.5004, 0.0558], ["Ga", 0.0012, 0.8346, 0.055], ["Ga", 0.9998, 0.3346, 0.0548], ["N", 0.0, 0.5, 0.0694], ["N", 0.1667, 0.8333, 0.0694], ["N", 0.0, 0.0, 0.0694], ["N", 0.1667, 0.3333, 0.0694], ["N", 0.3333, 0.6667, 0.0694], ["N", 0.3333, 0.1667, 0.0694], ["N", 0.5, 0.5, 0.0694], ["N", 0.6667, 0.8333, 0.0694], ["N", 0.5, 0.0, 0.0694], ["N", 0.6667, 0.3333, 0.0694], ["N", 0.8333, 0.6667, 0.0694], ["N", 0.8333, 0.1667, 0.0694], ["Ga", 0.0, 0.5, 0.1113], ["Ga", 0.1667, 0.8333, 0.1113], ["Ga", 0.0, 0.0, 0.1113], ["Ga", 0.1667, 0.3333, 0.1113], ["Ga", 0.3333, 0.6667, 0.1113], ["Ga", 0.3333, 0.1667, 0.1113], ["Ga", 0.5, 0.5, 0.1113], ["Ga", 0.6667, 0.8333, 0.1113], ["Ga", 0.5, 0.0, 0.1113], ["Ga", 0.6667, 0.3333, 0.1113], ["Ga", 0.8333, 0.6667, 0.1113], ["Ga", 0.8333, 0.1667, 0.1113], ["N", 0.1667, 0.6667, 0.1251], ["N", 0.3333, 1.0, 0.1251], ["N", 0.1667, 0.1667, 0.1251], ["N", 0.3333, 0.5, 0.1251], ["N", 0.5, 0.8333, 0.1251], ["N", 0.5, 0.3333, 0.1251], ["N", 0.6667, 0.6667, 0.1251], ["N", 0.8333, 1.0, 0.1251], ["N", 0.6667, 0.1667, 0.1251], ["N", 0.8333, 0.5, 0.1251], ["N", 0.0, 0.8333, 0.1251], ["N", 1.0, 0.3333, 0.1251], ["Ga", 0.1667, 0.6667, 0.167], ["Ga", 0.3333, 1.0, 0.167], ["Ga", 0.1667, 0.1667, 0.167], ["Ga", 0.3333, 0.5, 0.167], ["Ga", 0.5, 0.8333, 0.167], ["Ga", 0.5, 0.3333, 0.167], ["Ga", 0.6667, 0.6667, 0.167], ["Ga", 0.8333, 1.0, 0.167], ["Ga", 0.6667, 0.1667, 0.167], ["Ga", 0.8333, 0.5, 0.167], ["Ga", 0.0, 0.8333, 0.167], ["Ga", 1.0, 0.3333, 0.167], ["N", 0.0, 0.5, 0.1807], ["N", 0.1667, 0.8333, 0.1807], ["N", 0.0, 0.0, 0.1807], ["N", 0.1667, 0.3333, 0.1807], ["N", 0.3333, 0.6667, 0.1807], ["N", 0.3333, 0.1667, 0.1807], ["N", 0.5, 0.5, 0.1807], ["N", 0.6667, 0.8333, 0.1807], ["N", 0.5, 0.0, 0.1807], ["N", 0.6667, 0.3333, 0.1807], ["N", 0.8333, 0.6667, 0.1807], ["N", 0.8333, 0.1667, 0.1807], ["Ga", 0.0, 0.5, 0.2227], ["Ga", 0.1667, 0.8333, 0.2227], ["Ga", 0.0, 0.0, 0.2227], ["Ga", 0.1667, 0.3333, 0.2227], ["Ga", 0.3333, 0.6667, 0.2227], ["Ga", 0.3333, 0.1667, 0.2227], ["Ga", 0.5, 0.5, 0.2227], ["Ga", 0.6667, 0.8333, 0.2227], ["Ga", 0.5, 0.0, 0.2227], ["Ga", 0.6667, 0.3333, 0.2227], ["Ga", 0.8333, 0.6667, 0.2227], ["Ga", 0.8333, 0.1667, 0.2227], ["N", 0.1667, 0.6667, 0.2364], ["N", 0.3333, 1.0, 0.2364], ["N", 0.1667, 0.1667, 0.2364], ["N", 0.3333, 0.5, 0.2364], ["N", 0.5, 0.8333, 0.2364], ["N", 0.5, 0.3333, 0.2364], ["N", 0.6667, 0.6667, 0.2364], ["N", 0.8333, 1.0, 0.2364], ["N", 0.6667, 0.1667, 0.2364], ["N", 0.8333, 0.5, 0.2364], ["N", 0.0, 0.8333, 0.2364], ["N", 1.0, 0.3333, 0.2364], ["H", 0.3333, 1.0, 0.2583], ["H", 0.1667, 0.1667, 0.2583], ["H", 0.3333, 0.5, 0.2583], ["H", 0.5, 0.8333, 0.2583], ["H", 0.6667, 0.6667, 0.2583], ["H", 0.6667, 0.1667, 0.2583], ["H", 0.8333, 0.5, 0.2583], ["H", 0.0, 0.8333, 0.2583], ["H", 1.0, 0.3333, 0.2583], ["O", 0.6612, 0.1059, 0.6853], ["O", 0.4557, 0.8906, 0.8471], ["O", 0.4077, 0.8326, 0.6829], ["O", 0.7191, 0.6179, 0.6959], ["O", 0.8283, 0.3508, 0.9169], ["O", 0.7948, 0.6892, 0.8719], ["Ti", 0.3036, 0.6194, 0.679], ["Ti", 0.3445, 0.0319, 0.9359], ["O", 0.6531, 0.3098, 0.64], ["Ti", 0.9993, 0.7676, 0.7329], ["O", 0.7973, 0.7225, 0.6401], ["O", 0.3316, 0.14, 0.9617], ["Ti", 0.9967, 0.3591, 0.9079], ["O", 0.0861, 0.8611, 0.7011], ["O", 0.3492, 0.6871, 0.9613], ["O", 0.3596, 0.3397, 0.7402], ["O", 0.9164, 0.3355, 0.7356], ["Ti", 0.8103, 0.5216, 0.9393], ["O", 0.868, 0.8085, 0.7464], ["Ti", 0.9841, 0.7277, 0.8752], ["O", 0.5346, 0.4958, 0.6403], ["O", 0.3216, 0.9584, 0.7976], ["O", 0.1682, 0.6773, 0.698], ["Ta", 0.2507, 0.7588, 0.7788], ["O", 0.4202, 0.4174, 0.8056], ["Ti", 0.3323, 0.199, 0.7124], ["O", 0.315, 0.4285, 0.9066], ["O", 0.655, 0.8449, 0.962], ["O", 0.9445, 0.4418, 0.6403], ["O", 0.1542, 0.7089, 0.882], ["Ta", 0.8078, 0.2877, 0.6593], ["O", 0.4951, 0.5404, 0.9605], ["O", 0.7936, 0.7191, 0.8108], ["O", 0.3431, 0.1211, 0.8429], ["O", 0.6976, 0.346, 0.9614], ["O", 0.1487, 0.5265, 0.9237], ["O", 0.521, 0.1563, 0.9196], ["O", 0.7676, 0.36, 0.6947], ["O", 0.9683, 0.6657, 0.9152], ["O", 0.5888, 0.2081, 0.8364], ["Ti", 0.6789, 0.1905, 0.936], ["Ta", 0.7386, 0.7584, 0.7762], ["O", 0.5028, 0.991, 0.6376], ["O", 0.8033, 0.1505, 0.9611], ["O", 0.4048, 0.8966, 0.7523], ["Ti", 0.3304, 0.5166, 0.9418], ["O", 0.4912, 0.4419, 0.8594], ["Ta", 0.4915, 0.3121, 0.8266], ["O", 0.4656, 0.6177, 0.6821], ["O", 0.0291, 0.4089, 0.8707], ["O", 0.4744, 0.246, 0.7868], ["O", 0.788, 0.1401, 0.6359], ["O", 0.4381, 0.7678, 0.7919], ["Ti", 0.4248, 0.0819, 0.7646], ["Ti", 0.0733, 0.509, 0.7235], ["O", 0.3416, 0.844, 0.9194], ["O", 0.1082, 0.7893, 0.7638], ["Ti", 0.5038, 0.33, 0.6553], ["Ti", 0.4612, 0.0346, 0.8271], ["O", 0.2503, 0.0538, 0.905], ["Ti", 0.3147, 0.4202, 0.8695], ["O", 0.5027, 0.0037, 0.9619], ["O", 0.5803, 0.0615, 0.7929], ["O", 0.9288, 0.2369, 0.6831], ["O", 0.963, 0.6081, 0.8467], ["O", 0.9965, 0.0448, 0.6427], ["O", 0.21, 0.68, 0.8172], ["Ta", 0.5045, 0.8532, 0.935], ["O", 0.7104, 0.8775, 0.6835], ["Ti", 0.2032, 0.0779, 0.87], ["O", 0.7044, 0.0214, 0.7399], ["O", 0.1788, 0.5944, 0.7559], ["O", 0.6517, 0.4636, 0.7503], ["O", 0.5913, 0.7981, 0.6371], ["O", 0.9192, 0.5812, 0.7258], ["O", 0.1891, 0.8457, 0.9577], ["O", 0.9961, 0.5683, 0.9609], ["O", 0.1736, 0.4587, 0.7014], ["Ta", 0.2418, 0.869, 0.6805], ["O", 0.9721, 0.0287, 0.962], ["O", 0.5895, 0.1876, 0.7402], ["O", 0.6606, 0.0127, 0.9186], ["O", 0.1615, 0.3335, 0.6409], ["O", 0.1781, 0.1834, 0.6946], ["Ti", 0.8521, 0.0276, 0.937], ["O", 0.6859, 0.5425, 0.9182], ["Ti", 0.1389, 0.691, 0.9311], ["Ti", 0.7192, 0.4802, 0.715], ["O", 0.7929, 0.6523, 0.963], ["O", 0.8025, 0.8508, 0.92], ["O", 0.3477, 0.2018, 0.6395], ["O", 0.2921, 0.0794, 0.7435], ["O", 0.5071, 0.338, 0.6946], ["Ti", 0.4816, 0.424, 0.7673], ["O", 0.5599, 0.6261, 0.7663], ["O", 0.2059, 0.3784, 0.9626], ["O", 0.5109, 0.6988, 0.9179], ["O", 0.1936, 0.238, 0.8629], ["O", 0.061, 0.9057, 0.862], ["Ti", 0.5792, 0.9347, 0.664], ["O", 0.1846, 0.8489, 0.643], ["O", 0.3482, 0.0578, 0.69], ["O", 0.9625, 0.1836, 0.9135], ["O", 0.5678, 0.7091, 0.8387], ["O", 0.2932, 0.5654, 0.8532], ["Ta", 0.7398, 0.1879, 0.7226], ["Ti", 0.4147, 0.726, 0.831], ["Ti", 0.6714, 0.6889, 0.935], ["O", 0.6772, 0.4632, 0.8252], ["Ta", 0.6587, 0.7075, 0.6672], ["O", 0.7229, 0.908, 0.787], ["Ti", 0.582, 0.9349, 0.7707], ["Ta", 0.0624, 0.1963, 0.667], ["O", 0.2781, 0.6245, 0.6416], ["Ti", 0.1132, 0.5846, 0.8539], ["Ta", 0.6721, 0.6167, 0.8428]]}, "structure_after_r2scan": {"lattice_angstrom": [[9.567, 5.524, 0.0], [-9.567, 5.524, 0.0], [0.0, 0.0, 46.652]], "sites_fractional": [["Ga", 0.9974, 0.494, 0.6019], ["Ga", 0.1691, 0.833, 0.6028], ["Ga", 0.0004, 0.0025, 0.604], ["Ga", 0.1704, 0.3341, 0.601], ["Ga", 0.3327, 0.6645, 0.6025], ["Ga", 0.3331, 0.1667, 0.6004], ["Ga", 0.5053, 0.5001, 0.6008], ["Ga", 0.6598, 0.8275, 0.5991], ["Ga", 0.4981, 0.9971, 0.6011], ["Ga", 0.6674, 0.3304, 0.5992], ["Ga", 0.8317, 0.6728, 0.6029], ["Ga", 0.8286, 0.1581, 0.598], ["N", 0.1631, 0.6625, 0.5889], ["N", 0.3326, 0.9996, 0.5879], ["N", 0.1658, 0.1655, 0.5878], ["N", 0.3372, 0.5, 0.5881], ["N", 0.4938, 0.83, 0.5865], ["N", 0.5017, 0.3322, 0.5867], ["N", 0.6662, 0.6653, 0.5862], ["N", 0.8324, 0.9928, 0.5874], ["N", 0.6638, 0.1637, 0.586], ["N", 0.8338, 0.5035, 0.5891], ["N", 0.0036, 0.837, 0.5896], ["N", 0.9997, 0.3288, 0.5876], ["Ga", 0.1664, 0.6664, 0.5465], ["Ga", 0.3332, 0.9998, 0.546], ["Ga", 0.166, 0.1661, 0.546], ["Ga", 0.3344, 0.5006, 0.5461], ["Ga", 0.4986, 0.8327, 0.5454], ["Ga", 0.5, 0.3334, 0.5453], ["Ga", 0.6668, 0.6662, 0.5453], ["Ga", 0.8339, 0.9983, 0.5456], ["Ga", 0.6654, 0.1658, 0.5449], ["Ga", 0.8338, 0.5016, 0.5464], ["Ga", 0.0008, 0.8344, 0.547], ["Ga", 0.0007, 0.3334, 0.5456], ["N", 0.0, 0.5, 0.532], ["N", 0.1667, 0.8333, 0.532], ["N", 0.0, 0.0, 0.532], ["N", 0.1667, 0.3333, 0.532], ["N", 0.3333, 0.6667, 0.532], ["N", 0.3333, 0.1667, 0.532], ["N", 0.5, 0.5, 0.532], ["N", 0.6667, 0.8333, 0.532], ["N", 0.5, 0.0, 0.532], ["N", 0.6667, 0.3333, 0.532], ["N", 0.8333, 0.6667, 0.532], ["N", 0.8333, 0.1667, 0.532], ["Ga", 0.0, 0.5, 0.4901], ["Ga", 0.1667, 0.8333, 0.4901], ["Ga", 0.0, 0.0, 0.4901], ["Ga", 0.1667, 0.3333, 0.4901], ["Ga", 0.3333, 0.6667, 0.4901], ["Ga", 0.3333, 0.1667, 0.4901], ["Ga", 0.5, 0.5, 0.4901], ["Ga", 0.6667, 0.8333, 0.4901], ["Ga", 0.5, 0.0, 0.4901], ["Ga", 0.6667, 0.3333, 0.4901], ["Ga", 0.8333, 0.6667, 0.4901], ["Ga", 0.8333, 0.1667, 0.4901], ["N", 0.1667, 0.6667, 0.4764], ["N", 0.3333, 1.0, 0.4764], ["N", 0.1667, 0.1667, 0.4764], ["N", 0.3333, 0.5, 0.4764], ["N", 0.5, 0.8333, 0.4764], ["N", 0.5, 0.3333, 0.4764], ["N", 0.6667, 0.6667, 0.4764], ["N", 0.8333, 1.0, 0.4764], ["N", 0.6667, 0.1667, 0.4764], ["N", 0.8333, 0.5, 0.4764], ["N", 0.0, 0.8333, 0.4764], ["N", 1.0, 0.3333, 0.4764], ["Ga", 0.1667, 0.6667, 0.4344], ["Ga", 0.3333, 1.0, 0.4344], ["Ga", 0.1667, 0.1667, 0.4344], ["Ga", 0.3333, 0.5, 0.4344], ["Ga", 0.5, 0.8333, 0.4344], ["Ga", 0.5, 0.3333, 0.4344], ["Ga", 0.6667, 0.6667, 0.4344], ["Ga", 0.8333, 1.0, 0.4344], ["Ga", 0.6667, 0.1667, 0.4344], ["Ga", 0.8333, 0.5, 0.4344], ["Ga", 0.0, 0.8333, 0.4344], ["Ga", 1.0, 0.3333, 0.4344], ["N", 0.0, 0.5, 0.4207], ["N", 0.1667, 0.8333, 0.4207], ["N", 0.0, 0.0, 0.4207], ["N", 0.1667, 0.3333, 0.4207], ["N", 0.3333, 0.6667, 0.4207], ["N", 0.3333, 0.1667, 0.4207], ["N", 0.5, 0.5, 0.4207], ["N", 0.6667, 0.8333, 0.4207], ["N", 0.5, 0.0, 0.4207], ["N", 0.6667, 0.3333, 0.4207], ["N", 0.8333, 0.6667, 0.4207], ["N", 0.8333, 0.1667, 0.4207], ["Ga", 0.0, 0.5, 0.3787], ["Ga", 0.1667, 0.8333, 0.3787], ["Ga", 0.0, 0.0, 0.3787], ["Ga", 0.1667, 0.3333, 0.3787], ["Ga", 0.3333, 0.6667, 0.3787], ["Ga", 0.3333, 0.1667, 0.3787], ["Ga", 0.5, 0.5, 0.3787], ["Ga", 0.6667, 0.8333, 0.3787], ["Ga", 0.5, 0.0, 0.3787], ["Ga", 0.6667, 0.3333, 0.3787], ["Ga", 0.8333, 0.6667, 0.3787], ["Ga", 0.8333, 0.1667, 0.3787], ["N", 0.1667, 0.6667, 0.365], ["N", 0.3333, 1.0, 0.365], ["N", 0.1667, 0.1667, 0.365], ["N", 0.3333, 0.5, 0.365], ["N", 0.5, 0.8333, 0.365], ["N", 0.5, 0.3333, 0.365], ["N", 0.6667, 0.6667, 0.365], ["N", 0.8333, 1.0, 0.365], ["N", 0.6667, 0.1667, 0.365], ["N", 0.8333, 0.5, 0.365], ["N", 0.0, 0.8333, 0.365], ["N", 1.0, 0.3333, 0.365], ["H", 0.3333, 1.0, 0.3432], ["H", 0.1667, 0.1667, 0.3432], ["H", 0.3333, 0.5, 0.3432], ["H", 0.5, 0.8333, 0.3432], ["H", 0.6667, 0.6667, 0.3432], ["H", 0.6667, 0.1667, 0.3432], ["H", 0.8333, 0.5, 0.3432], ["H", 0.0, 0.8333, 0.3432], ["H", 1.0, 0.3333, 0.3432], ["Ga", 0.0015, 0.5064, 0.9998], ["Ga", 0.1702, 0.8356, 0.9986], ["Ga", 0.9988, 0.0031, 0.0], ["Ga", 0.1703, 0.3361, 0.0006], ["Ga", 0.3353, 0.6685, 0.0009], ["Ga", 0.3334, 0.1654, 0.9997], ["Ga", 0.501, 0.5047, 0.9993], ["Ga", 0.6667, 0.8359, 0.0015], ["Ga", 0.4997, 0.0002, 0.0015], ["Ga", 0.6698, 0.336, 0.9998], ["Ga", 0.8332, 0.6683, 0.001], ["Ga", 0.831, 0.1655, 0.9999], ["N", 0.1689, 0.6696, 0.0138], ["N", 0.3332, 0.9999, 0.0144], ["N", 0.1679, 0.1679, 0.0135], ["N", 0.3358, 0.5031, 0.0147], ["N", 0.5001, 0.8345, 0.0147], ["N", 0.5013, 0.3361, 0.0122], ["N", 0.6674, 0.669, 0.0142], ["N", 0.8328, 0.0019, 0.0148], ["N", 0.6663, 0.1689, 0.014], ["N", 0.8342, 0.5021, 0.0143], ["N", 0.0027, 0.8361, 0.0124], ["N", 0.0002, 0.3361, 0.0121], ["Ga", 0.1672, 0.6675, 0.0555], ["Ga", 0.333, 0.9996, 0.0557], ["Ga", 0.167, 0.1667, 0.0554], ["Ga", 0.3341, 0.5007, 0.0559], ["Ga", 0.4999, 0.8333, 0.0561], ["Ga", 0.5002, 0.3339, 0.0549], ["Ga", 0.6664, 0.6667, 0.0557], ["Ga", 0.8332, 0.0003, 0.056], ["Ga", 0.6667, 0.167, 0.0556], ["Ga", 0.8334, 0.5001, 0.0558], ["Ga", 0.0009, 0.8339, 0.055], ["Ga", 1.0, 0.3338, 0.0549], ["N", 0.0, 0.5, 0.0694], ["N", 0.1667, 0.8333, 0.0694], ["N", 0.0, 0.0, 0.0694], ["N", 0.1667, 0.3333, 0.0694], ["N", 0.3333, 0.6667, 0.0694], ["N", 0.3333, 0.1667, 0.0694], ["N", 0.5, 0.5, 0.0694], ["N", 0.6667, 0.8333, 0.0694], ["N", 0.5, 0.0, 0.0694], ["N", 0.6667, 0.3333, 0.0694], ["N", 0.8333, 0.6667, 0.0694], ["N", 0.8333, 0.1667, 0.0694], ["Ga", 0.0, 0.5, 0.1113], ["Ga", 0.1667, 0.8333, 0.1113], ["Ga", 0.0, 0.0, 0.1113], ["Ga", 0.1667, 0.3333, 0.1113], ["Ga", 0.3333, 0.6667, 0.1113], ["Ga", 0.3333, 0.1667, 0.1113], ["Ga", 0.5, 0.5, 0.1113], ["Ga", 0.6667, 0.8333, 0.1113], ["Ga", 0.5, 0.0, 0.1113], ["Ga", 0.6667, 0.3333, 0.1113], ["Ga", 0.8333, 0.6667, 0.1113], ["Ga", 0.8333, 0.1667, 0.1113], ["N", 0.1667, 0.6667, 0.1251], ["N", 0.3333, 1.0, 0.1251], ["N", 0.1667, 0.1667, 0.1251], ["N", 0.3333, 0.5, 0.1251], ["N", 0.5, 0.8333, 0.1251], ["N", 0.5, 0.3333, 0.1251], ["N", 0.6667, 0.6667, 0.1251], ["N", 0.8333, 1.0, 0.1251], ["N", 0.6667, 0.1667, 0.1251], ["N", 0.8333, 0.5, 0.1251], ["N", 0.0, 0.8333, 0.1251], ["N", 1.0, 0.3333, 0.1251], ["Ga", 0.1667, 0.6667, 0.167], ["Ga", 0.3333, 1.0, 0.167], ["Ga", 0.1667, 0.1667, 0.167], ["Ga", 0.3333, 0.5, 0.167], ["Ga", 0.5, 0.8333, 0.167], ["Ga", 0.5, 0.3333, 0.167], ["Ga", 0.6667, 0.6667, 0.167], ["Ga", 0.8333, 1.0, 0.167], ["Ga", 0.6667, 0.1667, 0.167], ["Ga", 0.8333, 0.5, 0.167], ["Ga", 0.0, 0.8333, 0.167], ["Ga", 1.0, 0.3333, 0.167], ["N", 0.0, 0.5, 0.1807], ["N", 0.1667, 0.8333, 0.1807], ["N", 0.0, 0.0, 0.1807], ["N", 0.1667, 0.3333, 0.1807], ["N", 0.3333, 0.6667, 0.1807], ["N", 0.3333, 0.1667, 0.1807], ["N", 0.5, 0.5, 0.1807], ["N", 0.6667, 0.8333, 0.1807], ["N", 0.5, 0.0, 0.1807], ["N", 0.6667, 0.3333, 0.1807], ["N", 0.8333, 0.6667, 0.1807], ["N", 0.8333, 0.1667, 0.1807], ["Ga", 0.0, 0.5, 0.2227], ["Ga", 0.1667, 0.8333, 0.2227], ["Ga", 0.0, 0.0, 0.2227], ["Ga", 0.1667, 0.3333, 0.2227], ["Ga", 0.3333, 0.6667, 0.2227], ["Ga", 0.3333, 0.1667, 0.2227], ["Ga", 0.5, 0.5, 0.2227], ["Ga", 0.6667, 0.8333, 0.2227], ["Ga", 0.5, 0.0, 0.2227], ["Ga", 0.6667, 0.3333, 0.2227], ["Ga", 0.8333, 0.6667, 0.2227], ["Ga", 0.8333, 0.1667, 0.2227], ["N", 0.1667, 0.6667, 0.2364], ["N", 0.3333, 1.0, 0.2364], ["N", 0.1667, 0.1667, 0.2364], ["N", 0.3333, 0.5, 0.2364], ["N", 0.5, 0.8333, 0.2364], ["N", 0.5, 0.3333, 0.2364], ["N", 0.6667, 0.6667, 0.2364], ["N", 0.8333, 1.0, 0.2364], ["N", 0.6667, 0.1667, 0.2364], ["N", 0.8333, 0.5, 0.2364], ["N", 0.0, 0.8333, 0.2364], ["N", 1.0, 0.3333, 0.2364], ["H", 0.3333, 1.0, 0.2583], ["H", 0.1667, 0.1667, 0.2583], ["H", 0.3333, 0.5, 0.2583], ["H", 0.5, 0.8333, 0.2583], ["H", 0.6667, 0.6667, 0.2583], ["H", 0.6667, 0.1667, 0.2583], ["H", 0.8333, 0.5, 0.2583], ["H", 0.0, 0.8333, 0.2583], ["H", 1.0, 0.3333, 0.2583], ["O", 0.6777, 0.0968, 0.6866], ["O", 0.4753, 0.8502, 0.8478], ["O", 0.4397, 0.8232, 0.684], ["O", 0.7397, 0.6031, 0.6942], ["O", 0.8355, 0.3436, 0.9157], ["O", 0.8231, 0.6647, 0.8689], ["Ti", 0.3272, 0.611, 0.6775], ["Ti", 0.3486, 0.0185, 0.9368], ["O", 0.6593, 0.3026, 0.6403], ["Ti", 0.0508, 0.7639, 0.7316], ["O", 0.816, 0.72, 0.6398], ["O", 0.3336, 0.1305, 0.9614], ["Ti", 0.0044, 0.3476, 0.9067], ["O", 0.1317, 0.8591, 0.6998], ["O", 0.342, 0.6729, 0.9607], ["O", 0.3828, 0.3045, 0.7438], ["O", 0.9489, 0.3312, 0.7342], ["Ti", 0.8228, 0.5161, 0.9375], ["O", 0.9008, 0.7759, 0.7434], ["Ti", 0.0146, 0.7021, 0.8711], ["O", 0.5516, 0.495, 0.6395], ["O", 0.3582, 0.9298, 0.7967], ["O", 0.2008, 0.6693, 0.6969], ["Ta", 0.2927, 0.7327, 0.7767], ["O", 0.4988, 0.4206, 0.8069], ["Ti", 0.3517, 0.1805, 0.7125], ["O", 0.3276, 0.4077, 0.9065], ["O", 0.6548, 0.8354, 0.9618], ["O", 0.9483, 0.4278, 0.6397], ["O", 0.181, 0.6851, 0.8749], ["Ta", 0.8118, 0.2765, 0.6593], ["O", 0.5001, 0.5336, 0.96], ["O", 0.7951, 0.6565, 0.8068], ["O", 0.3738, 0.0887, 0.8434], ["O", 0.7068, 0.3433, 0.9603], ["O", 0.1583, 0.5108, 0.9227], ["O", 0.5241, 0.1464, 0.9198], ["O", 0.78, 0.3492, 0.6952], ["O", 0.9942, 0.6485, 0.9129], ["O", 0.618, 0.1662, 0.8379], ["Ti", 0.6864, 0.1861, 0.9349], ["Ta", 0.7558, 0.7025, 0.7711], ["O", 0.4921, 0.9711, 0.6399], ["O", 0.8026, 0.1413, 0.9609], ["O", 0.451, 0.877, 0.7517], ["Ti", 0.3318, 0.5007, 0.9405], ["O", 0.5073, 0.401, 0.8599], ["Ta", 0.5274, 0.2754, 0.8287], ["O", 0.4862, 0.6046, 0.6817], ["O", 0.0425, 0.3837, 0.8696], ["O", 0.5036, 0.2171, 0.7883], ["O", 0.7757, 0.1206, 0.6363], ["O", 0.4734, 0.7415, 0.7918], ["Ti", 0.4612, 0.0595, 0.7644], ["Ti", 0.1059, 0.4994, 0.7212], ["O", 0.3418, 0.8291, 0.9192], ["O", 0.1524, 0.7698, 0.7622], ["Ti", 0.5125, 0.3271, 0.6557], ["Ti", 0.4915, 0.9951, 0.8269], ["O", 0.251, 0.0223, 0.9043], ["Ti", 0.3342, 0.3875, 0.8695], ["O", 0.4989, 0.989, 0.9618], ["O", 0.6209, 0.0306, 0.7941], ["O", 0.9409, 0.2283, 0.6816], ["O", 0.9835, 0.5787, 0.8424], ["O", 0.0142, 0.0574, 0.6429], ["O", 0.236, 0.6448, 0.8136], ["Ta", 0.5071, 0.8421, 0.9348], ["O", 0.7262, 0.8686, 0.6838], ["Ti", 0.2239, 0.0468, 0.8679], ["O", 0.7506, 0.0182, 0.7406], ["O", 0.222, 0.5735, 0.7522], ["O", 0.7034, 0.4733, 0.7527], ["O", 0.6103, 0.7958, 0.6372], ["O", 0.9598, 0.5745, 0.7228], ["O", 0.1951, 0.8371, 0.9589], ["O", 0.0052, 0.5562, 0.9614], ["O", 0.1915, 0.4386, 0.6965], ["Ta", 0.2823, 0.8677, 0.6768], ["O", 0.9698, 0.0158, 0.9619], ["O", 0.6277, 0.1778, 0.7422], ["O", 0.662, 0.0021, 0.9184], ["O", 0.1851, 0.3405, 0.6407], ["O", 0.1987, 0.174, 0.6954], ["Ti", 0.8519, 0.017, 0.9368], ["O", 0.6977, 0.5369, 0.9168], ["Ti", 0.1507, 0.6753, 0.9349], ["Ti", 0.7669, 0.4873, 0.7156], ["O", 0.8034, 0.6456, 0.9617], ["O", 0.8005, 0.84, 0.9195], ["O", 0.3562, 0.2013, 0.6394], ["O", 0.3303, 0.0521, 0.7421], ["O", 0.5125, 0.3264, 0.6946], ["Ti", 0.519, 0.404, 0.7679], ["O", 0.5689, 0.5955, 0.7611], ["O", 0.2114, 0.3651, 0.9624], ["O", 0.5113, 0.6864, 0.9179], ["O", 0.2136, 0.2064, 0.8616], ["O", 0.0868, 0.8776, 0.8568], ["Ti", 0.6036, 0.9328, 0.6632], ["O", 0.1939, 0.8409, 0.6419], ["O", 0.3795, 0.0541, 0.6871], ["O", 0.9648, 0.1717, 0.9136], ["O", 0.5898, 0.6748, 0.8401], ["O", 0.3092, 0.5221, 0.8499], ["Ta", 0.7734, 0.177, 0.7229], ["Ti", 0.4396, 0.6889, 0.8305], ["Ti", 0.6742, 0.677, 0.9345], ["O", 0.7122, 0.4185, 0.8329], ["Ta", 0.6778, 0.7001, 0.667], ["O", 0.7539, 0.8596, 0.7824], ["Ti", 0.6241, 0.9108, 0.7702], ["Ta", 0.0917, 0.2068, 0.668], ["O", 0.2982, 0.6312, 0.641], ["Ti", 0.1307, 0.5524, 0.8493], ["Ta", 0.6917, 0.5771, 0.8418]]}, "definitions": "The barrier for holes is the channel's valence edge less the insulator's, and that for electrons is the insulator's conduction edge less the channel's. By our own rule, the glass's valence edge passes over one filled level for every 20 anions, which in oxides usually puts it 0.2 to 0.7 eV under the highest, and with nitrogen can put it further. Its conduction edge passes over up to as many empty levels that are spread over fewer than ten atoms.", "run_times": ["r²SCAN and HSE06 on the channel's crystal (4 atoms): 11 s on 16 vCPUs (Intel Xeon).", "melt, quench and vibrations of the glass with PET-MAD, 6 runs (104 atoms): 1,724 to 2,009 s each on 4 vCPUs (AMD EPYC).", "r²SCAN relaxation of the glass in the DFT code, 6 runs (104 atoms): 278 to 1,046 s each on 16 vCPUs (AMD EPYC, Intel Xeon).", "levels of the glass in the DFT code, once with HSE06 and twice with dielectric-dependent PBE0, 6 runs (104 atoms): 408 to 972 s each on 16 vCPUs (AMD EPYC, Intel Xeon).", "melt and quench of the insulator on the channel with PET-MAD, 10 runs (284 atoms): 554 to 1,378 s each on 16 vCPUs (AMD EPYC, Intel Xeon).", "r²SCAN relaxation of the stack in the DFT code, 10 runs (374 atoms): 378 to 1,864 s each on 16 vCPUs (Intel Xeon)."]}